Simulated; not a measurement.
{"formula": "Sc4NiGa12", "space_group": "Im-3m", "property": "electric field gradients and quadrupole couplings", "method": {"name": "r²SCAN", "program": "dft", "known_error": "In our tests on 74 crystals, 83 quadrupole couplings of various elements lay typically 10% from the measured ones, and within 25% four times in five, though small ones can be far off."}, "caution": "Some of these results are doubtful; see the notes after them.", "structure": {"cell": {"a": 8.252}, "sites": [["Sc", "8c", 0.25, 0.25, 0.25], ["Ni", "2a", 0, 0, 0], ["Ga", "12d", 0.25, 0, 0.5], ["Ga", "12e", 0.2861, 0, 0]], "relaxed_in": "r²SCAN", "starting_structure": "a calculated one from the Alexandria database"}, "values": {"sites": null}, "ground_state": {"method": "r²SCAN", "program": "dft", "energy_above_hull_meV_per_atom": 10, "magnetic_order": "none"}, "notes_on_the_results": {"notes": ["The gradients are for atoms at rest. Vzz is the tensor's principal value of largest size, in 10²¹ V/m², and η its asymmetry. C_Q is the size of eQVzz/h, for ⁶⁹Ga, which has spin 3/2 and Q = +171 mb (Stone, IAEA, INDC(NDS)-0833, 2021). A site's number counts its element's sites in the structure's order. None is given as a value, since a gradient at Ga didn't settle.", "At Ga1, Vzz = +5.82 along ⟨100⟩ and η = 0, so ⁶⁹Ga has C_Q = 24.1 MHz and its NQR line at 12.0 MHz.", "The gradient at Ga2 didn't settle, since its Vzz of about −0.65 changes by 0.17 on a coarser mesh of k-points.", "By Löwdin's projections, Ga1's p orbital along the axis of Vzz holds 0.61 electrons, and the two across it 0.78 each on average. These counts move charge from anions to cations, so they compare only between sites with like neighbours, and to about 0.03 electron. In our tests an imbalance of under 0.2 electron followed the gradient poorly.", "Vzz at other sites: Sc +2.01, Ni 0 by symmetry.", "At another element's site that isn't called unsure, a coarser mesh of k-points may change the gradient by up to a quarter, or by 0.04 × 10²¹ V/m² where it is small."]}, "run_times": {"this_property": ["r²SCAN single point with electric field gradients (17 atoms, 9×9×9 k-mesh): 11 s on 16 vCPUs (AMD EPYC).", "r²SCAN single point with electric field gradients (17 atoms, 7×7×7 k-mesh): 19 s on 4 vCPUs (AMD EPYC).", "r²SCAN single point (17 atoms, 10×10×10 k-mesh): 18 s on 16 vCPUs (AMD EPYC).", "Together these used 9.0 vCPU-minutes."]}}